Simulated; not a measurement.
{"formula": "KFeP2O7", "space_group": "P2_1/c", "property": "Bader charges", "method": {"name": "r²SCAN+U (U = 2.5 eV on Fe), with Bader's analysis of the density", "program": "our DFT code", "known_error": "In our tests on over 100 crystals, our DFT code's and VASP's mean charges of an element differed by 0.01 e in the median, and by about 0.3 e at most, in perchlorates, where our DFT code's match a calculation with all the electrons."}, "notes": ["Sites are numbered by element in the order of the structure's list, and are given only where an element's atoms differ by 0.05 e or more.", "A Bader charge is not an oxidation state: in a salt it's usually smaller, and in an alloy it also counts how the atoms share the space.", "Our own script averages the atoms' charges, and gives any maximum of the density on a bond between two like atoms of a non-metal or metalloid to those atoms.", "The remaining notes are on the crystal's structure and ground state.", "In our tests on oxides, the gap in r²SCAN with a U missed measured ones by 0.5 eV on average, and was about as often too wide as too narrow.", "r²SCAN+U can choose the wrong magnetic order, or give one to a crystal that really has none."], "structure": {"cell": {"a": 7.361, "b": 10.065, "c": 8.238, "beta": 106.59}, "sites": [["K", "4e", 0.1758, 0.1776, 0.0539], ["Fe", "4e", 0.2355, 0.5993, 0.2607], ["P", "4e", 0.1333, 0.5967, 0.8304], ["P", "4e", 0.4426, 0.6381, 0.6918], ["O", "4e", 0.0025, 0.0065, 0.2218], ["O", "4e", 0.0798, 0.7341, 0.7538], ["O", "4e", 0.1428, 0.5911, 0.0141], ["O", "4e", 0.3206, 0.6074, 0.5144], ["O", "4e", 0.3421, 0.562, 0.8164], ["O", "4e", 0.3588, 0.0808, 0.7677], ["O", "4e", 0.4533, 0.7155, 0.2416]], "relaxed_in": "r²SCAN+U (U = 2.5 eV on Fe)", "starting_structure": "a measured one from the Crystallography Open Database"}, "values": {"mean_charges_e": {"K": 0.9, "Fe": 2.09, "P": 3.88, "O": -1.54}, "charges_of_unlike_sites_e": {"O1": -1.52, "O2": -1.53, "O3": -1.52, "O4": -1.54, "O5": -1.6, "O6": -1.53, "O7": -1.52}, "mean_basin_volumes_Å3": {"K": 20.0, "Fe": 7.5, "P": 2.8, "O": 15.7}}, "ground_state": {"method": "r²SCAN+U", "program": "our DFT code", "energy_above_hull_meV_per_atom": 0, "magnetic_order": "antiferromagnetic"}, "notes_on_the_results": {"notes": ["The basins leave out 2% of the cell, where the density is under 0.001 electrons per bohr³."]}, "run_times": {"this_property": ["Our DFT code, r²SCAN+U single point with Bader charges (44 atoms, 72 k-points, spin-polarised): 2.3 min on 16 vCPUs (AMD EPYC)."]}}